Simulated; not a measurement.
{"formula": "SrNb2O6", "space_group": "C2/m", "property": "core-level shift in X-ray photoemission", "of": {"line": "Sr 3d", "reference": "strontium, in space group 225"}, "method": {"name": "r²SCAN without spin–orbit coupling, with a core electron taken out of one atom in a supercell of 54 atoms, and the valence electrons relaxed (ΔSCF). Our own script subtracts the reference crystal's result", "program": "VASP 6.6.1, with our DFT code and pydefect 0.10.1 for a charged supercell's images", "known_error": "In our tests on 16 lines of oxides with a gap, 11 shifts were 0.4 to 1.5 eV above the measured ones, by 1.1 on average, and the others, which were Ti's and those of the narrow-gap Bi₂O₂Se, were up to 0.8 below them."}, "notes": ["The hole leaves the supercell charged. The screening part includes a correction of +0.58 eV for its periodic images, with the electrons' permittivity of 3.4 to 4.1 that our DFT code gives in r²SCAN.", "Counted from the valence band's top, as the known error's measurements of such crystals are too, a shift tells as much of that top as of the atom's charge. Counted from the Fermi level, as most spectra are, the line would lie higher by up to that top's real distance from the conduction band. The top is r²SCAN's, whose error differs between kinds of state, so a small shift between two crystals with unlike tops may be the functional's.", "A positive shift is a higher binding energy than the reference's. The initial-state part is from the level's depth in the ground state, and the screening part is positive where the hole is screened less well than in the reference. Satellites, vibrations and surfaces are left out.", "The level's depth is from the crystal's own cell, and the screening part from two runs of the supercell with the same settings, with the hole and without. There the hole's atom is a species of its own, and the others may have softer PAW files.", "The reference was calculated at its measured structure.", "The remaining notes are on the crystal's structure and ground state.", "In a wide-gap oxide of Ti, V, Nb, Ta, Mo or W, the gap in r²SCAN is typically 0 to 15% below the measured edge of absorption, by our tests."], "structure": {"cell": {"a": 9.989, "b": 3.868, "c": 7.539, "beta": 114.58}, "sites": [["Sr", "2a", 0, 0, 0], ["Nb", "4i", 0.1776, 0, 0.6214], ["O", "4i", 0.0153, 0, 0.6775], ["O", "4i", 0.3, 0, 0.4342], ["O", "4i", 0.3266, 0, 0.8626]], "relaxed_in": "r²SCAN", "starting_structure": "a calculated one from the Alexandria database"}, "values": {"binding_energy_from_the_valence_band_top_eV": 130.51, "binding_energy_shift_eV": -3.69, "initial_state_part_eV": -5.59, "screening_part_eV": 1.9, "counted_from": "the valence band's top", "reference_counted_from": "the Fermi level"}, "ground_state": {"method": "r²SCAN", "program": "our DFT code", "energy_above_hull_meV_per_atom": 23, "magnetic_order": "none"}, "notes_on_the_results": {"notes": ["The remaining notes are on the crystal's structure and ground state.", "The crystal lies 23 meV per atom above another structure of this formula, a measured one (COD 1530911) in space group P2_1/c."]}, "run_times": {"this_property": ["Our DFT code, r²SCAN DFPT permittivity and Born charges with their ground state (9 atoms, 72 k-points, further k-points of its own for the field's response): 11 s on 16 vCPUs (AMD EPYC).", "pydefect, image-charge correction: 2 s on 4 vCPUs (AMD EPYC).", "Its runs, timed or not, include those on its reference."]}}